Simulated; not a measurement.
{"formula": "CaAg8", "space_group": "I4/mmm", "property": "orbital make-up of the electronic states", "method": {"name": "r²SCAN, with Löwdin's projections of the states", "program": "our DFT code", "known_error": "In our tests on 61 crystals, our DFT code and VASP agreed within 0.05 eV on a centre and 1 point on a share nine times in ten, but another choice of orbitals often changes a share by 10 to 60% of itself, and typically moves a centre by 0.1 eV, or by 0.3 for an early metal's d and 0.7 for a metal's p."}, "notes": ["Our DFT code projects the states on free atoms' orbitals, made orthogonal by Löwdin's method, and our own script averages over energy, so counts and shares are approximate.", "A shell's centre is the mean energy of the middle 80% of its filled states, over all its element's atoms, and its marks are the means around their 10% and 90% points. Its count includes its share of the bonds, so a formally empty shell has one too.", "Energies are from the Fermi level, and states are counted down to −12 eV. A shell may have gaps between its marks, so its centre is a mean and needn't be a level. Weight in a distant band can pull a mark far out, and the centre too.", "Densities of states are of both spins, and are converged to about 5%, except beside narrow peaks and in dips. Those at the Fermi level are averaged over about 0.1 eV, so beside a steep edge they take in its tail.", "The empty d shell of Ca is projected on for the shares, and not for the counts.", "The d shell of Ca is wide enough to take in part of the neighbours' states, so its weight at the Fermi level can be too high."], "caution": "Some of these results are doubtful; see the notes after them.", "structure": {"cell": {"a": 8.824, "c": 4.287}, "sites": [["Ca", "2a", 0, 0, 0], ["Ag", "8h", 0.3265, 0.3265, 0], ["Ag", "8i", 0.339, 0, 0]], "relaxed_in": "r²SCAN", "starting_structure": "a calculated one from the Alexandria database"}, "values": {"filled_shells": {"Ag 4d": {"electrons_per_atom": 9.9, "centre_eV": -4.91, "lower_mark_eV": -6.1, "upper_mark_eV": -3.8}}, "states_at_the_fermi_level_per_eV_per_atom": 0.37, "mean_states_per_eV_per_atom_in_ranges_from_the_fermi_level": {"−1.5 to 0 eV": 0.26, "−0.3 to 0 eV": 0.33, "0 to 0.3 eV": 0.32, "0 to 1.5 eV": 0.34}, "shares_at_the_fermi_level_percent": {"Ca 3d": 13, "Ag 4d": 10, "the rest": 77}, "states_at_the_fermi_level_per_eV_per_atom_of_its_element": {"Ca 3d": 0.43, "Ag 4d": 0.044}}, "ground_state": {"method": "r²SCAN", "program": "our DFT code", "energy_above_hull_meV_per_atom": 59, "magnetic_order": "none"}, "notes_on_the_results": {"notes": ["Within 1.5 eV of the Fermi level the density of states, per eV and atom and averaged over about 0.1 eV, is highest (0.39) at the upper end of that range. Within 1.5 eV of the Fermi level it is lowest (0.21) at −1.00 eV.", "The rest of the states lies in shells that aren't named, such as most elements' outer s, or in no orbital, as between the atoms. At the Fermi level it is so large that the named shells are a poor description. Most metals' empty p shells aren't projected on, so their neighbours' counts and shares take in part of that weight."]}, "run_times": {"this_property": ["Our DFT code, r²SCAN single point with density of states, 2 runs (9 atoms, 9×9×9 k-mesh, 17×17×17 k-mesh for the density of states): 30 s each on 16 vCPUs (AMD EPYC).", "Of these, the runs added for the analysis of the shells (methods run: r²SCAN) used 8.0 vCPU-minutes.", "Of these, the runs added for the analysis of the Fermi level (methods run: r²SCAN) used 8.0 vCPU-minutes.", "A calculation may also rest on runs that weren't added for it."]}}